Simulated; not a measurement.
{"formula": "PdTe2", "space_group": "P-3m1", "property": "relaxed structure and ground state", "method": {"name": "SCAN", "program": "VASP 6.6.1", "in_general": "The crystal is relaxed with density functional theory in VASP, a plane-wave PAW code, using SCAN, a meta-GGA functional, with spin. DFT starts from a learned potential's guess (PET-MAD or PET-OMat) where that lies near the starting structure, and from the starting structure too where the guess goes far. A few collinear magnetic orders are tried wherever a moment survives, and the relaxation keeps the starting symmetry unless such an order lowers it. All this is at 0 K, for perfectly ordered crystals, without zero-point energy, spin–orbit coupling, a Hubbard U or long-range dispersion forces. VASP gives the energies, forces and stresses, and our own optimiser moves the atoms and the cell, with the stress corrected for the finite cutoff."}, "values": {"volume_Å3_per_atom": 23.9, "density_g_per_cm3": 8.38, "formation_energy_eV_per_atom": -0.392, "band_gap_eV": 0.0, "magnetic_order": "none"}, "structure": {"cell": {"a": 4.047, "c": 5.055}, "sites": [["Pd", "1a", 0, 0, 0], ["Te", "2d", "1/3", "2/3", 0.2679]], "relaxed_in": "SCAN", "starting_structure": "a measured one from the Crystallography Open Database", "before_relaxation": {"space_group": "P-3m1", "cell": {"a": 4.024, "c": 5.113}, "sites": [["Pd", "1a", 0, 0, 0], ["Te", "2d", "1/3", "2/3", 0.2663]]}}, "measured": ["Measured at 113 K: a = 4.024 Å and c = 5.113 Å (Pell et al., Acta Crystallographica C, 1996; COD 2004955). The relaxed volume is the same. In the measured cell, the relaxed fractional coordinates put every atom within 0.01 Å of its measured place."], "notes_on_the_results": {"notes": ["Relaxed PdTe₂: space group P-3m1, 3 atoms in the primitive cell, 23.90 Å³ per atom, 8.38 g/cm³", "Neighbours: Pd has 6 Te at 2.70 Å [PdTe₆ octahedron, angles 83 to 97°]. Te has 3 Pd at 2.70 Å.", "The strongest bonds, judged by their lengths, form layers, and the shortest contact between those is Te–Te at 3.31 Å.", "Formation energy: −0.392 eV per atom, from fcc Pd (space group Fm-3m, ferromagnetic in SCAN, unlike the real metal) and trigonal Te (space group P3_121).", "Magnetism: no moments. No lower state came from starting with parallel spins. The first, coarse run had moments, which died in the relaxation.", "Band gap (SCAN): none, so it is a metal. The density of states at the Fermi level, averaged over about 0.1 eV, is 0.47 per eV per atom."]}, "run_times": {"this_calculation": ["VASP, SCAN single point, 3 runs (3 atoms, light settings): from 35 s (448 k-points) to 57 s (448 k-points, spin-polarised) on 4 vCPUs (AMD EPYC), summing to 2.3 min.", "The learned potential PET-OMat, finite-difference Hessian to precondition DFT's relaxation, 3 runs (3 atoms): 6 to 11 s each on 4 vCPUs, summing to 24 s.", "VASP, SCAN relaxation, 3 runs (3 atoms): from 3.7 min (1,764 k-points, 4 steps) to 4.5 min (288 k-points, spin-polarised, 7 steps) on 16 vCPUs, summing to 12 min.", "VASP, SCAN single point with band energies (3 atoms, 800 k-points, bands at 195 k-points): 3.8 min on 4 vCPUs (Intel Xeon).", "Together these used 3.7 vCPU-hours."]}}